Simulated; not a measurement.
{"series": "Mo–C pairs in conductors", "what_changes": "the host", "about": "These values are gathered from the members' own records, and the series may have further members that aren't given here. A pair of members is compared in the methods that have both. The methods disagree on it if two put it in opposite orders, each by more than any stated margin, and it's otherwise too close to tell if one is within that margin. Signs are counted likewise. A percentage is null where the mean size is within the margin. Agreement between methods doesn't show that they're right.", "quantities": [{"quantity": "the greatest binding energy among the forms calculated, positive where the two attract, in eV", "methods_and_checks": ["Plane-wave PAW DFT in VASP 6.6.1, at 0 K and with no zero-point energy, in one periodic supercell of the ideal crystal. The learned potential PET-MAD proposed starts, and r²SCAN relaxed them. PBEsol and RPBE are single points on those structures, scaled to each one's own volume, and might themselves prefer others. All three share r²SCAN's corrections for a denser k-mesh and for elastic images. Against five measured pairs of substitutional metals in Cu and Ag, r²SCAN's mean error is 0.03 eV (29%), and it missed our mark on their differences, so close members may be out of order. It binds six measured pairs with interstitial guests in Nb and Ta 8 to 80% too weakly, which met our mark for two interstitials, and missed it for an interstitial with a substitutional guest. Compounds haven't been checked. In three tests in Al and Cu, a larger cell moved r²SCAN's values by 0.001 to 0.08 eV (2 to 60%)."], "members": [{"member": "Cu, with Mo (in place of Cu) and C (between the sites)", "note": "r²SCAN's are 1.88 Å apart.", "r²SCAN": 1.282, "PBEsol": 1.23, "RPBE": 1.344}, {"member": "Ru, with Mo (in place of Ru) and C (between the sites)", "note": "r²SCAN's are 2.06 Å apart. Its own record lists doubts.", "r²SCAN": 0.206, "PBEsol": 0.203, "RPBE": 0.191}], "agreement": {"margin": 0.02, "all methods": {"on_each_member's_sign": {"agree": 2, "disagree": 0}, "on_each_pair's_order": {"agree": 1, "disagree": 0}}, "PBEsol against r²SCAN": {"on_each_member's_sign": {"agree": 2, "disagree": 0}, "on_each_pair's_order": {"agree": 1, "disagree": 0}, "mean_difference": -0.0275, "mean_absolute_difference_as_percent_of_the_mean_size": 3.7, "mean_absolute_difference_in_changes_between_members_as_percent_of_their_mean_size": 4.6}, "RPBE against r²SCAN": {"on_each_member's_sign": {"agree": 2, "disagree": 0}, "on_each_pair's_order": {"agree": 1, "disagree": 0}, "mean_difference": 0.0235, "mean_absolute_difference_as_percent_of_the_mean_size": 5.2, "mean_absolute_difference_in_changes_between_members_as_percent_of_their_mean_size": 7.2}}}, {"quantity": "the binding energy of the closest form calculated (r²SCAN's lowest of any within 0.15 Å of the least distance), positive where the two attract, in eV", "methods_and_checks": ["Plane-wave PAW DFT in VASP 6.6.1, at 0 K and with no zero-point energy, in one periodic supercell of the ideal crystal. The learned potential PET-MAD proposed starts, and r²SCAN relaxed them. PBEsol and RPBE are single points on those structures, scaled to each one's own volume, and might themselves prefer others. All three share r²SCAN's corrections for a denser k-mesh and for elastic images. Against five measured pairs of substitutional metals in Cu and Ag, r²SCAN's mean error is 0.03 eV (29%), and it missed our mark on their differences, so close members may be out of order. It binds six measured pairs with interstitial guests in Nb and Ta 8 to 80% too weakly, which met our mark for two interstitials, and missed it for an interstitial with a substitutional guest. Compounds haven't been checked. In three tests in Al and Cu, a larger cell moved r²SCAN's values by 0.001 to 0.08 eV (2 to 60%)."], "members": [{"member": "Cu, with Mo (in place of Cu) and C (between the sites)", "note": "r²SCAN's are 1.88 Å apart.", "r²SCAN": 1.282, "PBEsol": 1.23, "RPBE": 1.344}, {"member": "Ru, with Mo (in place of Ru) and C (between the sites)", "note": "r²SCAN's are 2.06 Å apart. Its own record lists doubts.", "r²SCAN": 0.206, "PBEsol": 0.203, "RPBE": 0.191}], "agreement": {"margin": 0.02, "all methods": {"on_each_member's_sign": {"agree": 2, "disagree": 0}, "on_each_pair's_order": {"agree": 1, "disagree": 0}}, "PBEsol against r²SCAN": {"on_each_member's_sign": {"agree": 2, "disagree": 0}, "on_each_pair's_order": {"agree": 1, "disagree": 0}, "mean_difference": -0.0275, "mean_absolute_difference_as_percent_of_the_mean_size": 3.7, "mean_absolute_difference_in_changes_between_members_as_percent_of_their_mean_size": 4.6}, "RPBE against r²SCAN": {"on_each_member's_sign": {"agree": 2, "disagree": 0}, "on_each_pair's_order": {"agree": 1, "disagree": 0}, "mean_difference": 0.0235, "mean_absolute_difference_as_percent_of_the_mean_size": 5.2, "mean_absolute_difference_in_changes_between_members_as_percent_of_their_mean_size": 7.2}}}]}